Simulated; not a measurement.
{"film": "amorphous In–Ga–Zn oxide (In:Ga:Zn = 1:3:6)", "defect": "one H in an oxygen vacancy", "method": "Plane-wave PAW DFT in VASP 6.6.1, with the potentials In_d, Ga_d_GW, Zn, O and H, at 450 eV, in a periodic amorphous cell of about 72 metal atoms, made self-consistent at the one k-point (¼, ¼, ¼). Each run begins with a rough one in PBEsol, which in a charged cell gives a BRMIX warning, as it starts from neutral atoms. Every run is a single point at a structure that r²SCAN relaxed in our DFT code, in a cell that a learned potential had quenched. A defect's structure is a minimum from a search about one site. It needn't be the lowest there, nor its charge the stable one. The cell has one defect for about 100 O, and a uniform background cancels any charge. Its O are matched to the perfect film's by the least movement, which also names any vacant site, and a distance from the defect is from the nearest of that site and its H. r²SCAN and LAK are meta-GGAs, and HSE06 is a screened hybrid. A shift is a core electron's binding energy, as XPS sees it, less its element's mean in the perfect cell. An initial-state shift has no hole, and is that of the depth of r²SCAN's 1s level, for the metals too. A shift with the hole comes from the cost in total energy of taking an electron from one atom's O 1s, In 3d, Ga 2p or Zn 2p shell and out of the cell, while the valence electrons relax, without spin, and the atoms and the other core electrons are held. That cost less the 1s level's depth is set against its mean over eight O, or two atoms of that metal, drawn at random from the perfect cell, and the difference is added to the initial-state shift. A defect's cell is aligned with the perfect one on the levels of the half of the atoms that lie furthest from the defect. The atoms described are any hydroxyl's O, the nearest metal to any H on metal and, where electrons are trapped, the nearby metal or pair of metals whose spheres gain most s electrons in r²SCAN. Beside an H, those must also match the metals that hold the electrons in our DFT code. If that leaves no O or no metal, the most changed one is added, which is that within 4 Å whose 1s level the defect moves most, up or down. In, Ga and Zn count as bonded to O within 2.65, 2.35 and 2.5 Å, and to H within 2.45, 2.2 and 2.25, and H to O within 1.3.", "film's_making": "The film is modelled by 8 cubic, periodic and stoichiometric cells of 154 atoms, with no surface and no hydrogen of their own. A learned potential cooled each from a melt, at 10 K/ps from 1,900 to 700 K, at no pressure. r²SCAN relaxed the cells to zero pressure, though a cube keeps a shear stress of about 1 GPa, and aged them: it put a vacancy (neutral, and +2) or a proton at each O, or a hydride beside each metal atom, relaxed, undid that and relaxed again, and kept any form that was over 0.04 eV lower with no O–O or metal–metal bond. A wider search can still find lower ones. A sputtered or ALD film isn't made so, and its structure may differ.", "known_errors": "An initial-state shift can have the wrong sign beside a defect: in our first 450 or so defects, r²SCAN's hole added 0.4 to 1.0 eV at a hydroxyl, and took 0.3 to 1.0 eV from a metal with trapped electrons, 0.2 ± 0.1 from a hydride's metal and 0.1 ± 0.2 from an O beside a vacancy. Beside a charged defect that was alone, with no free carriers, the shifts would be roughly 0.2 eV higher for each positive charge and lower for each negative one, which can be 100% of them, and that isn't added. The few drawn atoms leave the zero of the shifts with a hole unsure by about 0.04 eV, or 8% of a shift of 0.5 eV. In five defects' cells, a cutoff of 600 eV or four k-points moved r²SCAN's shifts by at most 0.01 eV, or 2% of their mean size. Between gases, such shifts were within about 5% of those of PySCF with all electrons, though each metal had only two or three gases. No larger cell was tried, and no second code has repeated a film.", "lab_check": "Against hydroxyls' measured O 1s shifts in eight crystalline hydroxides and oxyhydroxides, r²SCAN's were 14% (0.16 eV) off on average, mostly too small, which passes our bar of 25%. LAK's and HSE06's were 12% off. In amorphous InGaZnO₄, ZnGa₂O₄ and ZnAl₂O₄, seven separations of O 1s from a metal's line, less the same in that metal's own oxide, were 92% (0.23 eV) off in r²SCAN, which misses that bar, though the sources themselves scatter by 0.1 to 0.3 eV. The shifts of metal–metal bonds in GaSe and InSe had the right sign and were 33% too small, but are too few for a test. No shift at a vacancy or a hydride was checked.", "series": "XPS shifts: single H atoms in oxygen vacancies in amorphous In–Ga–Zn oxide (In:Ga:Zn = 1:3:6)", "cell": {"name": "cell 1, site 88", "atoms_with_no_defect": "In7 Ga21 Zn42 O84", "side_Å": 12.53, "film's_density_g/cm³": 5.44}, "charge": "+1", "hydrogen_is": "H on metal", "metals_about_the_vacant_site_in_the_perfect_film": "Ga2Zn", "atoms_within_4_Å_of_the_defect_or_described_below,_by_their_numbers_in_this_cell,_xyz_in_Å": "the vacant site: -0.12 0.67 0.09; H 153: 0.00 0.00 0.00; Ga 26: 0.11 -0.52 1.46; O 135: 0.28 2.21 -1.47; Zn 36: -0.29 2.91 0.22; Ga 8: -0.24 0.61 -2.22; O 121: -1.53 -0.64 -1.87; O 92: 1.59 0.36 2.25; O 91: -1.56 -0.23 2.31; O 127: 1.42 -0.14 -2.52; O 93: -2.14 2.64 1.04; O 90: 0.75 -2.15 1.96; Zn 61: 2.45 1.85 1.38; Ga 12: -2.82 1.00 1.63; Zn 44: -0.91 -2.38 -1.88; O 126: 1.22 3.42 1.25; O 117: 3.08 1.70 -0.58; Ga 17: 2.09 2.67 -1.81; O 128: -0.37 -3.53 -0.56; Zn 31: 3.25 0.05 -1.60; O 97: -2.67 2.73 -1.78; O 78: 3.38 -1.72 -0.91; O 73: -3.87 -0.23 0.82", "atoms": [{"line": "O 1s of atom 121", "is": "the most changed O within 4 Å", "neighbours_(and_how_many_O_each_metal_has)": "Ga at 1.83 Å (4 O), Zn at 1.85 Å (3 O), Zn at 1.94 Å (3 O)", "from_the_defect_Å": 2.5, "in_the_perfect_film": "Zn at 1.83 Å (3 O), Ga at 1.84 Å (5 O), Zn at 1.96 Å (4 O)", "moved_from_there_Å": 0.12, "initial-state_shift_in_r²SCAN_eV": 0.2, "of_which_the_change_from_the_perfect_film_eV": 0.46, "shift_with_the_hole_eV": {"r²SCAN": 0.32, "LAK": 0.33, "HSE06": 0.35}}, {"line": "Ga 2p of atom 26", "is": "the nearest metal to an H on metal", "neighbours": "O at 1.82, 1.89 and 1.90 Å; H at 1.55 Å; nearest metal Zn at 2.90 Å", "from_the_defect_Å": 1.55, "in_the_perfect_film": "O at 1.82, 1.83, 1.89 and 1.89 Å; nearest metal Zn at 2.89 Å", "moved_from_there_Å": 0.13, "initial-state_shift_in_r²SCAN_eV": 0.01, "of_which_the_change_from_the_perfect_film_eV": 0.02, "shift_with_the_hole_eV": {"r²SCAN": -0.12, "LAK": -0.11, "HSE06": -0.14}}], "other_atoms_within_4_Å": {"columns": "the atom (and its neighbours), its distance from the defect in Å, its initial-state shift in r²SCAN, and the change in that from the perfect film, in eV", "rows": ["O 135 (Ga2Zn, was Ga3Zn) 2.23 0.41 0.31", "Zn 36 (4 O, was 5 O) 2.25 0.56 0.46", "Ga 8 (4 O, was 5 O) 2.31 0.29 0.33", "O 92 (GaZn3) 2.78 0.18 -0.02", "O 91 (Ga2Zn2) 2.80 0.46 -0.03", "O 127 (Ga2Zn) 2.89 0.14 0.10", "O 93 (Ga2Zn2) 2.97 1.25 0.33", "O 90 (GaZn2) 3.01 -0.23 -0.11", "Zn 61 (4 O) 3.11 0.05 0.01", "Ga 12 (4 O) 3.12 0.56 0.05", "Zn 44 (3 O) 3.17 0.87 0.15", "O 126 (InZn3) 3.28 0.29 0.16", "O 117 (InGaZn2) 3.43 0.37 0.01", "Ga 17 (4 O) 3.54 0.10 0.06", "O 128 (Zn3) 3.59 -0.25 0.04", "Zn 31 (4 O) 3.62 -0.07 0.03", "O 97 (Ga2) 3.77 -0.36 0.33", "O 78 (GaZn2) 3.90 -0.26 0.00", "O 73 (Ga2Zn) 3.93 0.38 0.05"]}, "initial-state_shifts_in_r²SCAN_of_the_cell's_83_O": {"mean_change_from_the_perfect_film_of_the_13_within_4_Å_eV": 0.12, "greatest_eV": {"here": 1.25, "at_the_same_sites_in_the_perfect_film": 0.93}, "number_over_+0.8_eV": {"here": 3, "at_the_same_sites_in_the_perfect_film": 2}}, "rough_addition_to_the_shifts_beside_the_defect_if_it_were_alone,_with_no_background_or_free_carriers,_as_a_point_charge_in_the_film's_calculated_static_permittivity_eV": 0.23, "mean_seconds_for_one_hole_on_16_vCPUs,_with_the_last_two_starting_from_r²SCAN's_orbitals": {"the start in PBEsol": 194, "r²SCAN": 233, "LAK": 346, "HSE06": 2276}, "run_times": ["r²SCAN ground state, with core levels and field gradients, in VASP, 2 runs (154 atoms): 414 to 557 s each on 16 vCPUs (Intel Xeon).", "single points with a core hole in r²SCAN, then LAK, then HSE06, in VASP, 2 runs (154 atoms): 2,965 to 3,136 s each on 16 vCPUs (AMD EPYC).", "LAK ground state, with core levels and field gradients, in VASP (154 atoms): 647 s on 16 vCPUs (AMD EPYC).", "HSE06 ground state, with core levels and field gradients, in VASP (154 atoms): 3,892 s on 16 vCPUs (Intel Xeon)."]}